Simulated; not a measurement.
{"formula": "Sc2CoAl3", "space_group": "P6_3/mmc", "property": "electric field gradients and quadrupole couplings", "method": {"name": "r²SCAN", "program": "dft", "known_error": "In our tests on 74 crystals, none a known magnet or with a U, 83 quadrupole couplings lay typically 10% from the measured ones, but small ones can be far off, and in four salts with nearly degenerate d orbitals Fe's Mössbauer splittings were mostly 1.6 to 3 times too large."}, "notes": ["The gradients are for atoms at rest. Vzz is the tensor's principal value of largest size. A coupling is the size of eQVzz/h, for the isotope's tabulated quadrupole moment Q (Stone, IAEA, INDC(NDS)-0833, 2021).", "The gradients are those of the magnetic state, whose order, uneven filling of the orbitals or slight distortion can give a site a gradient or an asymmetry that the structure's symmetry forbids. Where it makes a site's atoms differ, the largest is given. An NQR line leaves out the hyperfine field of that order, which would split it.", "The remaining notes are on the crystal's structure and ground state.", "r²SCAN can give a metal moments that are too large, or that the real one lacks, and can choose the wrong order."], "caution": "Some of these results are doubtful; see the notes after them.", "structure": {"cell": {"a": 5.268, "c": 8.238}, "sites": [["Sc", "4f", "1/3", "2/3", 0.0564], ["Co", "2a", 0, 0, 0], ["Al", "6h", 0.8358, 0.6716, 0.25]], "relaxed_in": "r²SCAN", "starting_structure": "a calculated one from the Open Quantum Materials Database"}, "values": {"sites": {"Sc": {"Vzz_1e21_V_per_m2": 0.51, "asymmetry": 0.0, "isotope": "45Sc", "quadrupole_coupling_size_MHz": 2.74, "highest_NQR_line_MHz": 0.587}, "Co": {"Vzz_1e21_V_per_m2": 0.83, "asymmetry": 0.0, "isotope": "59Co", "quadrupole_coupling_size_MHz": 8.45, "highest_NQR_line_MHz": 1.81}, "Al": {"Vzz_1e21_V_per_m2": -1.52, "asymmetry": 0.18, "Vzz_axis": "along c", "isotope": "27Al", "quadrupole_coupling_size_MHz": 5.4, "highest_NQR_line_MHz": 1.61}}}, "ground_state": {"method": "r²SCAN", "program": "dft", "energy_above_hull_meV_per_atom": 0, "magnetic_order": "ferrimagnetic"}, "notes_on_the_results": {"notes": ["By Löwdin's projections, Al's p orbital along the axis of Vzz holds 1.01 electrons, and the two across it 0.80 each on average. These counts move charge from anions to cations, so they compare only between sites with like neighbours, and to about 0.03 electron. In our tests such counts followed large changes of a gradient, but not always those of about 10%.", "At Sc and Co, a coarser mesh of k-points may change the gradient by up to a quarter, or by 0.04 × 10²¹ V/m² where it is small."]}, "run_times": {"this_property": ["r²SCAN single point with electric field gradients, 2 runs (12 atoms, spin-polarised): 29 s (600 k-points) and 38 s (1,152 k-points) on 16 vCPUs (AMD EPYC).", "r²SCAN single point (12 atoms, 864 k-points, spin-polarised): 35 s on 16 vCPUs (AMD EPYC).", "Together these used 27 vCPU-minutes."]}}